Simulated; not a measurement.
{"material": "amorphous SiO₂/largely crystalline HfO₂ with an oxide layer of 50% Sc and 50% Te", "family": "dipole layers between amorphous silica and largely crystalline hafnia", "design": {"dopant": "Sc", "codopant": "Te", "share": 50}, "added_cations_1e14_per_cm2": {"Sc": 3.63, "Te": 3.63}, "method": "Learned potentials made this structure. NEP89 quenched the two films, and PET-MAD relaxed them, and then, with every mass set to 25 u, melted the middle of the stack at 5000 K, held it at 3200 K for 4.5 ps, cooled it to 1400 K in 9 ps and then to 100 K, and relaxed it. r²SCAN at 500 eV (PAW, Γ point, dipole correction) then relaxed it for up to 12 steps, towards 0.12 eV/Å. Atoms tagged 0 stayed where the potentials put them, and those tagged 2 moved as one body. The undoped stacks' and crystalline oxides' values were calculated beforehand in the DFT code, with the same PAW files. A threshold shift is the vacuum step of a blank, which is the same stack with a layer of HfO₂, less this stack's.", "check_against_measurements": "This method missed its check: for six elements, differences between mean shifts were 0.32 V off, where 0.25 was allowed and predicting no change gives 0.44. That supports a large change's direction, and not its size. The other quantities are unchecked. Measured with Sc alone, in other stacks: −0.05 V for a whole film of its oxide, with fixed charge taken out (Adachi et al., ECS Transactions 11(4), 157, 2007). No measured shift was compared for Te.", "limits": "There is no silicon channel, gate metal or fixed charge, and the layer was put at the interface by hand. The potentials have no explicit long-range electrostatics. PET-MAD's energies favour large dipoles more than r²SCAN's do, so it probably exaggerates differences between layers. The slab's free faces can set its gap. The melt's height is fixed by an assumed volume for each oxide, which the added thickness mostly repeats.", "note": "This is one small glass. Its step scatters from glass to glass by 0.6 to 1.2 V, depending on the layer, so only the mean of many is a prediction. A state's shares are as the DFT code divides it among the atoms, and another division would give other shares.", "zero_of_the_shifts": "The blank only adds HfO₂ to HfO₂, which should shift nothing, yet its vacuum step lies 0.26 ± 0.05 V from that of the stack with no layer, for an unknown cause. So the zero of these shifts is unsure by about that much, and those from the blank were mostly more negative than the measured ones.", "threshold_shift_of_all_cells_V": {"mean": -0.511, "standard_error": 0.065, "cells": 126, "mean_from_the_stack_with_no_layer": -0.248}, "r2SCAN": {"vacuum_step_hafnia_less_silica_eV": -1.382, "slab_gap_eV": 3.755, "highest_filled_state_shares": {"Si": 0.0, "O": 0.95, "Hf": 0.04, "Sc": 0.0, "Te": 0.0}, "lowest_empty_state_shares": {"Si": 0.02, "O": 0.45, "Hf": 0.07, "Sc": 0.03, "Te": 0.45}, "threshold_shift_V": -0.71, "largest_force_left_eV_per_angstrom": 0.106, "dopants": {"Sc": {"effective_coordination_number": 5.31, "oxygen_bond_angstrom": 2.098, "share_of_its_oxygens_on_Si": 0.0, "share_of_its_oxygens_on_Hf": 0.72}, "Te": {"effective_coordination_number": 2.95, "oxygen_bond_angstrom": 1.881, "share_of_its_oxygens_on_Si": 0.33, "share_of_its_oxygens_on_Hf": 0.33}}, "Si_O_Si_bridges": 46, "oxygens_on_one_Si": 5, "O_O_bonds": 0}, "structure_from_the_learned_potentials": {"cell_angstrom": [10.5, 10.5, 29.0], "elements": "Si O Si Si Si O O O O Si O O Si O O O O O Si O O Si O O Si Si O Si O Si O O O O Si O O Si O Si O O O Si Si O Si Si Si O Si O O O Si O O O O O O O O Si O O O O O Si O O O Hf Hf Hf Hf Hf Hf O Hf O Hf O O O O O Hf Hf O O O O Hf O O O Hf O O O O O Hf O O O O Hf Hf Hf Hf O O O O O O O O Hf O Hf O O O Hf O O O O Hf O O O O Hf O Hf O O Hf O Sc Te O Te Te Te O O O O Sc Sc O O O O O O O O Sc O", "tags": "1111011000111011111000110010011000100100011110010011110001100100001101111212212111112121222112222111121212112122121122111121122111221122222212221111111111111111111111", "positions_angstrom": [[9.695, 8.621, 11.594], [8.842, 9.943, 12.056], [6.254, 7.592, 12.021], [2.424, 7.577, 9.354], [8.864, 7.868, 6.218], [10.041, 2.062, 12.018], [1.885, 6.642, 10.584], [5.533, 2.681, 6.556], [7.373, 4.471, 5.916], [2.384, 2.802, 8.772], [1.005, 0.82, 10.528], [9.34, 3.686, 10.181], [4.943, 4.811, 11.601], [10.433, 10.126, 8.447], [4.812, 10.118, 10.271], [9.103, 1.317, 9.684], [9.343, 8.194, 10.066], [3.432, 1.825, 9.566], [8.081, 7.442, 9.362], [9.747, 3.645, 5.267], [7.304, 3.575, 8.36], [9.928, 2.061, 5.647], [7.155, 7.769, 13.369], [2.526, 9.083, 9.942], [4.35, 5.27, 8.676], [6.373, 3.944, 7.066], [5.749, 6.065, 12.201], [0.784, 9.171, 7.435], [3.167, 4.187, 8.557], [2.073, 5.891, 12.002], [0.755, 4.937, 12.205], [6.188, 0.344, 5.537], [8.029, 0.079, 7.382], [1.421, 7.861, 8.12], [10.362, 2.197, 10.387], [2.064, 2.247, 7.308], [4.922, 0.519, 7.89], [6.092, 1.976, 11.803], [10.311, 8.581, 6.298], [8.949, 4.845, 6.049], [3.718, 6.763, 8.755], [0.12, 6.234, 18.169], [9.588, 7.259, 12.526], [8.607, 4.4, 8.951], [4.802, 0.985, 9.421], [1.906, 10.106, 6.751], [2.13, 1.106, 6.175], [8.965, 0.998, 12.582], [5.07, 1.144, 6.39], [5.334, 5.141, 7.407], [4.471, 10.053, 11.843], [4.979, 8.584, 12.301], [5.978, 1.838, 10.182], [8.114, 5.844, 9.558], [7.746, 10.481, 5.777], [3.649, 1.097, 5.591], [9.071, 6.394, 5.544], [5.169, 4.895, 10.014], [5.548, 3.447, 12.214], [9.815, 1.931, 7.276], [0.899, 1.515, 5.176], [5.204, 0.823, 12.543], [9.45, 4.824, 7.606], [9.256, 0.728, 8.215], [8.181, 7.773, 7.704], [7.981, 8.925, 5.337], [3.366, 4.927, 11.975], [7.555, 1.755, 12.415], [8.751, 1.072, 5.06], [1.742, 10.024, 11.037], [6.888, 7.838, 10.508], [1.064, 3.055, 9.632], [1.841, 9.016, 19.925], [7.003, 9.189, 23.511], [5.266, 10.03, 17.033], [8.753, 6.605, 22.412], [5.25, 1.354, 22.41], [3.42, 4.86, 19.852], [5.25, 6.603, 22.413], [8.786, 6.338, 20.207], [7.191, 7.992, 15.349], [8.565, 1.126, 20.193], [8.752, 2.397, 18.565], [4.315, 0.182, 15.417], [1.749, 10.484, 23.881], [4.0, 0.754, 18.137], [0.006, 5.197, 21.933], [1.789, 6.372, 20.166], [0.002, 9.192, 23.512], [1.75, 6.604, 22.417], [10.498, 10.446, 21.928], [10.289, 3.688, 17.995], [1.857, 1.058, 20.109], [3.499, 10.441, 21.926], [0.002, 3.94, 23.514], [7.002, 2.467, 22.122], [1.749, 2.79, 23.937], [5.219, 3.831, 20.148], [5.294, 7.434, 18.654], [1.921, 1.506, 16.474], [8.751, 9.092, 19.909], [8.753, 8.041, 23.939], [7.387, 9.989, 15.607], [5.25, 10.482, 23.882], [7.021, 4.909, 19.835], [0.002, 7.722, 22.122], [8.792, 3.817, 20.058], [6.591, 0.79, 18.114], [8.749, 10.483, 23.886], [3.515, 10.17, 19.821], [8.752, 1.354, 22.412], [3.502, 9.19, 23.51], [0.043, 10.125, 19.738], [1.751, 8.044, 23.94], [5.254, 1.104, 20.335], [5.245, 9.013, 20.075], [7.003, 10.44, 21.926], [3.5, 7.716, 22.124], [3.69, 8.771, 18.073], [1.788, 7.197, 16.22], [6.84, 8.794, 18.17], [7.016, 10.127, 19.829], [0.001, 2.474, 22.119], [5.245, 2.352, 18.743], [3.618, 6.098, 18.182], [7.002, 7.716, 22.123], [8.748, 5.232, 23.884], [1.756, 7.608, 18.42], [6.952, 3.397, 18.34], [0.085, 8.747, 18.196], [5.251, 2.79, 23.936], [3.498, 5.189, 21.93], [10.475, 4.976, 19.79], [1.641, 3.816, 19.91], [6.999, 5.19, 21.928], [3.5, 2.467, 22.123], [5.249, 5.231, 23.886], [3.5, 3.938, 23.514], [8.753, 2.791, 23.939], [1.748, 1.356, 22.408], [3.527, 3.418, 18.286], [5.252, 8.041, 23.937], [7.002, 3.938, 23.512], [1.751, 5.233, 23.893], [1.567, 2.346, 18.381], [9.143, 0.321, 15.925], [2.106, 6.888, 13.293], [9.464, 5.34, 12.685], [3.166, 1.685, 15.093], [3.092, 7.494, 14.852], [9.681, 5.226, 14.512], [2.906, 10.275, 12.171], [9.416, 0.882, 14.152], [6.902, 6.211, 18.326], [3.537, 4.653, 16.534], [0.084, 5.23, 16.376], [8.642, 7.271, 16.359], [5.198, 6.319, 20.312], [0.722, 9.022, 11.793], [4.384, 2.941, 15.8], [5.409, 8.077, 16.224], [4.085, 5.941, 15.049], [10.38, 1.063, 18.348], [1.722, 4.353, 16.113], [8.743, 7.573, 18.45], [8.534, 1.954, 16.484]]}, "structure_after_r2SCAN": {"cell_angstrom": [10.5, 10.5, 29.0], "elements": "Si O Si Si Si O O O O Si O O Si O O O O O Si O O Si O O Si Si O Si O Si O O O O Si O O Si O Si O O O Si Si O Si Si Si O Si O O O Si O O O O O O O O Si O O O O O Si O O O Hf Hf Hf Hf Hf Hf O Hf O Hf O O O O O Hf Hf O O O O Hf O O O Hf O O O O O Hf O O O O Hf Hf Hf Hf O O O O O O O O Hf O Hf O O O Hf O O O O Hf O O O O Hf O Hf O O Hf O Sc Te O Te Te Te O O O O Sc Sc O O O O O O O O Sc O", "tags": "1111011000111011111000110010011000100100011110010011110001100100001101111212212111112121222112222111121212112122121122111121122111221122222212221111111111111111111111", "positions_angstrom": [[9.655, 8.674, 11.554], [8.784, 9.999, 11.952], [6.184, 7.613, 11.896], [2.42, 7.571, 9.343], [8.864, 7.868, 6.218], [10.059, 2.075, 11.989], [1.828, 6.617, 10.52], [5.533, 2.681, 6.556], [7.373, 4.471, 5.916], [2.384, 2.802, 8.772], [1.011, 0.848, 10.465], [9.34, 3.696, 10.166], [4.921, 4.826, 11.602], [10.433, 10.126, 8.447], [4.801, 10.128, 10.236], [9.094, 1.332, 9.674], [9.287, 8.201, 10.05], [3.439, 1.84, 9.569], [8.044, 7.442, 9.332], [9.747, 3.645, 5.267], [7.304, 3.575, 8.36], [9.928, 2.061, 5.647], [7.133, 7.936, 13.167], [2.525, 9.07, 9.953], [4.35, 5.27, 8.676], [6.373, 3.944, 7.066], [5.775, 6.068, 12.176], [0.784, 9.171, 7.435], [3.167, 4.187, 8.557], [2.024, 5.921, 11.961], [0.708, 4.98, 12.217], [6.188, 0.344, 5.537], [8.029, 0.079, 7.382], [1.421, 7.861, 8.12], [10.36, 2.221, 10.36], [2.064, 2.247, 7.308], [4.922, 0.519, 7.89], [6.092, 1.989, 11.792], [10.311, 8.581, 6.298], [8.949, 4.845, 6.049], [3.718, 6.763, 8.755], [-0.027, 6.651, 17.86], [9.577, 7.316, 12.488], [8.6, 4.41, 8.944], [4.809, 1.006, 9.411], [1.906, 10.106, 6.751], [2.13, 1.106, 6.175], [8.956, 1.029, 12.525], [5.07, 1.144, 6.39], [5.334, 5.141, 7.407], [4.446, 10.066, 11.799], [4.86, 8.546, 12.207], [5.991, 1.849, 10.17], [8.106, 5.848, 9.56], [7.746, 10.481, 5.777], [3.649, 1.097, 5.591], [9.071, 6.394, 5.544], [5.159, 4.892, 10.016], [5.48, 3.437, 12.213], [9.815, 1.931, 7.276], [0.899, 1.515, 5.176], [5.253, 0.784, 12.502], [9.45, 4.824, 7.606], [9.256, 0.728, 8.215], [8.181, 7.773, 7.704], [7.981, 8.925, 5.337], [3.346, 4.987, 11.979], [7.565, 1.836, 12.412], [8.751, 1.072, 5.06], [1.725, 10.054, 11.0], [6.786, 7.844, 10.379], [1.067, 3.084, 9.626], [1.707, 9.432, 19.647], [6.865, 9.628, 23.148], [5.246, 10.442, 16.643], [8.615, 7.044, 22.05], [5.113, 1.793, 22.047], [3.284, 5.239, 19.518], [5.113, 7.042, 22.051], [8.635, 6.77, 19.862], [7.027, 8.292, 15.108], [8.406, 1.579, 19.848], [8.562, 2.814, 18.19], [4.129, 0.45, 15.078], [1.612, 10.923, 23.518], [4.006, 1.09, 17.765], [-0.132, 5.636, 21.57], [1.676, 6.782, 19.829], [-0.136, 9.631, 23.149], [1.613, 7.043, 22.054], [10.361, 10.885, 21.565], [10.115, 4.1, 17.635], [1.732, 1.479, 19.692], [3.362, 10.88, 21.563], [-0.136, 4.379, 23.151], [6.865, 2.906, 21.759], [1.612, 3.229, 23.575], [5.099, 4.238, 19.792], [5.15, 7.855, 18.297], [1.843, 1.756, 16.207], [8.65, 9.535, 19.564], [8.615, 8.48, 23.576], [7.08, 10.339, 15.289], [5.113, 10.921, 23.52], [6.867, 5.347, 19.467], [-0.135, 8.161, 21.759], [8.626, 4.236, 19.688], [6.585, 1.231, 17.768], [8.612, 10.922, 23.524], [3.395, 10.572, 19.454], [8.615, 1.793, 22.049], [3.364, 9.629, 23.148], [-0.045, 10.563, 19.393], [1.614, 8.483, 23.578], [5.132, 1.523, 19.974], [5.127, 9.434, 19.713], [6.866, 10.879, 21.564], [3.363, 8.155, 21.762], [3.482, 9.118, 17.791], [1.68, 7.453, 15.948], [6.735, 9.216, 17.83], [6.904, 10.553, 19.493], [-0.136, 2.913, 21.756], [5.138, 2.756, 18.378], [3.53, 6.427, 17.847], [6.865, 8.156, 21.76], [8.611, 5.671, 23.521], [1.642, 8.021, 18.129], [6.797, 3.858, 17.946], [-0.0, 9.177, 17.866], [5.114, 3.229, 23.573], [3.36, 5.628, 21.568], [10.311, 5.381, 19.455], [1.475, 4.238, 19.537], [6.862, 5.63, 21.565], [3.363, 2.906, 21.76], [5.112, 5.67, 23.523], [3.363, 4.377, 23.151], [8.616, 3.23, 23.577], [1.611, 1.795, 22.045], [3.388, 3.75, 18.003], [5.114, 8.48, 23.574], [6.864, 4.377, 23.149], [1.614, 5.672, 23.53], [1.387, 2.803, 17.97], [8.86, 0.574, 15.829], [2.025, 7.002, 13.17], [9.396, 5.417, 12.579], [3.057, 2.002, 14.832], [3.002, 7.794, 14.622], [9.526, 5.347, 14.4], [2.888, 10.342, 12.129], [9.454, 0.774, 14.068], [6.771, 6.64, 17.945], [3.509, 4.957, 16.265], [0.078, 5.569, 16.124], [8.572, 7.786, 16.051], [5.081, 6.734, 19.954], [0.678, 9.09, 11.762], [4.328, 3.175, 15.591], [5.233, 8.424, 15.99], [4.043, 6.279, 14.822], [10.206, 1.486, 17.99], [1.687, 4.57, 15.937], [8.653, 8.005, 18.14], [8.398, 2.324, 16.081]]}, "run_times": ["melt and quench of 2 cells with the learned potential PET-MAD, 64 runs (166 atoms): 2,055 to 4,814 s each on 4 vCPUs (AMD EPYC, Intel Xeon).", "r²SCAN relaxation, 128 runs (166 atoms): 116 to 928 s each on 16 vCPUs (AMD EPYC, Intel Xeon).", "HSE06 single point, 4 runs (166 atoms): 445 to 542 s each on 16 vCPUs (AMD EPYC)."]}